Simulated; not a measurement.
{"formula": "Ba2YCu3O7", "space_group": "Pmmm", "property": "magnetic ordering temperature, exchange couplings and magnons", "method": {"name": "r²SCAN linear response, with a classical Monte Carlo", "program": "The DFT code and UppASD 6.0.2"}, "notes": ["These values belong to the calculated collinear order, which may well not be the real one, and another order would have others.", "The spins are turned slightly, with all the electrons free to relax, and the energy is mapped on E = −Σ J e·e over pairs of unit vectors, so a positive J favours parallel spins.", "The model leaves out anisotropy, which can hold a collinear order against a small gain.", "The Curie–Weiss temperature is much rougher than an ordering temperature, and can have the wrong sign where couplings compete.", "A coupling's neighbours are the number of such pairs that an atom of its first site has, on average.", "An element's sites are numbered as they come in the structure.", "The remaining notes are on the crystal's structure and ground state.", "Without a U, r²SCAN can turn an insulating oxide or halide with moments into a metal.", "r²SCAN can give a metal moments that are too large, or that the real one lacks, and can choose the wrong order."], "caution": "Some of these results are doubtful; see the notes after them.", "values": {"neel_temperature_K": null, "mean_field_temperature_K": null, "curie_weiss_temperature_K": -151, "model_keeps_the_order": false, "magnon_bandwidth_meV": null, "mean_spins_with_what_they_induce_μB": {"Cu2": 0.55}, "chief_couplings": [{"pair": "Cu2–Cu2", "distance_Å": 3.39, "neighbours": 1, "spins": "opposed", "J_meV": -1.6}, {"pair": "Cu2–Cu2", "distance_Å": 3.82, "neighbours": 2, "spins": "opposed", "J_meV": -12.2}, {"pair": "Cu2–Cu2", "distance_Å": 3.87, "neighbours": 2, "spins": "opposed", "J_meV": -14.2}, {"pair": "Cu2–Cu2", "distance_Å": 5.44, "neighbours": 4, "spins": "parallel", "J_meV": 4.6}, {"pair": "Cu2–Cu2", "distance_Å": 6.4, "neighbours": 4, "spins": "opposed", "J_meV": -0.5}, {"pair": "Cu2–Cu2", "distance_Å": 8.25, "neighbours": 1, "spins": "parallel", "J_meV": -0.9}, {"pair": "Cu2–Cu2", "distance_Å": 10.87, "neighbours": 4, "spins": "parallel", "J_meV": -1.7}, {"pair": "Cu2–Cu2", "distance_Å": 11.61, "neighbours": 2, "spins": "opposed", "J_meV": 1.7}]}, "measured": ["Measured: Curie-Weiss temperature -38.7 K (Curie-Weiss fit with temperature-independent term, above Tc, magnetic susceptibility fit)."], "structure": {"cell": {"a": 3.819, "b": 3.868, "c": 11.639}, "sites": [["Ba", "2q", 0, 0, 0.318], ["Y", "1a", 0, 0, 0], ["Cu", "1h", 0.5, 0.5, 0.5], ["Cu", "2t", 0.5, 0.5, 0.1455], ["O", "1d", 0.5, 0, 0.5], ["O", "2r", 0, 0.5, 0.1221], ["O", "2s", 0.5, 0, 0.1224], ["O", "2t", 0.5, 0.5, 0.3411]], "relaxed_in": "r²SCAN", "starting_structure": "a measured one from the Crystallography Open Database"}, "ground_state": {"method": "r²SCAN", "program": "dft", "energy_above_hull_meV_per_atom": 9, "magnetic_order": "antiferromagnetic"}, "notes_on_the_results": {"notes": ["An oxide or a halide without a gap is often a false metal, whose couplings can be far from the real crystal's.", "In this calculation it is a metal.", "All of one atom's couplings add up to: Cu2 +54.1 meV. In such a sum each counts as positive where it favours this order. The model fades them out between 12 and 24 Å, and each sum is of the faded ones, though the chief couplings are given whole. In the model, parallel spins lie 47 meV per spin above this order, with the structure held.", "Cooled in UppASD, the model ends in a spiral or canted state, 5.2 meV per spin below this order. That gain is 16.1% of the cooled state's energy. In that state the Cu2–Cu2 pairs at 3.82 Å that are opposed in this order have a mean cosine of −0.71, and the Cu2–Cu2 pairs at 10.87 Å that are parallel in this order have a mean cosine of 0.00.", "In a classical Monte Carlo (UppASD) the cooled state orders at 116 K, against 247 K in mean field. Since that state isn't the collinear order that was calculated, neither of its temperatures is given as a value. Couplings from small turns may not hold so far from the calculated order, so they suggest only that turning some spins would lower it. In one direction its order has next to no stiffness, since its layers or chains are hardly coupled or since couplings cancel, and a lone layer or chain of such spins never quite orders. So the Monte Carlo's figure is only an estimate: the temperature at which the order spreads across the finite sample that was simulated, or across one of its layers. Whether and where the real crystal orders would depend on its anisotropy and on quantum fluctuations, which are left out.", "The response is on a k-mesh of 243 points, with a smearing of 0.1 eV.", "A metal's distant couplings converge slowly. In our test on 142 metals of up to 16 atoms, by the force theorem, a k-mesh 1.5 times as fine, with the couplings faded out by 36 Å, changed the mean-field temperature by a median 1%. It changed those stiffnesses and magnon speeds that we would give as values by a median 3%, and one in ten by over 14%, and it reversed the order's stability against small turns in 9 of the metals."]}, "run_times": {"this_property": ["r²SCAN single point (26 atoms, 48 k-points, spin-polarised, light settings): 17 s on 16 vCPUs (AMD EPYC).", "r²SCAN single point with exchange couplings (26 atoms, 243 k-points, spin-polarised): 9.6 min on 16 vCPUs (Intel Xeon).", "UppASD, classical Heisenberg Monte Carlo temperature scan with the model's ground state (4 spins and 1,336 couplings per cell, supercells of some thousands of spins): 16 min on 2 vCPUs (AMD EPYC).", "Together these used 3.2 vCPU-hours."]}}